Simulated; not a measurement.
{"formula": "Na3Fe2SnO6", "space_group": "C2", "property": "relaxed structure and formation energy", "method": {"name": "r²SCAN+U (U = 2.5 eV on Fe)", "program": "dft", "known_error": "On oxides and halides with a U in our tests, it missed measured formation enthalpies by 0.03 eV per atom and volumes by 1% on average. Its competing phases and elements may have used any of our builds. Put on one zero, their energies agreed within 0.13 meV per atom in nine of ten, but about one magnetic run in fifty ended in another state."}, "notes": ["A learned potential took the relaxation's first steps, and DFT finished it. No distortion of lower symmetry was looked for, except any that an order of spins or orbitals brings, so the crystal may be unstable against one.", "The values with spin–orbit coupling rest on a further run, with no atom moved and the spins started along c. All the others leave it out.", "The hull is built from a list of measured and predicted phases of these elements, in the same method. Most of those were relaxed by a learned potential and then loosely by DFT, which in a few left the potential's cell as it was.", "The energies of the metals with a U, and of O₂, F₂ and Cl₂, each have a shift that is fitted to measured formation enthalpies.", "A label such as Na1 counts that element's sites, in the structure's order.", "The formation energy is relative to bcc Na, Fe's fitted energy, grey Sn and O₂'s fitted energy.", "Our list of phases has no other structure of this formula, so none was compared.", "Its gap is called direct or indirect in the zone of the magnetic cell, which is twice as large as the crystal's primitive cell and folds its bands.", "In our tests on oxides, the gap in r²SCAN with a U missed measured ones by 0.5 eV on average, and was about as often too wide as too narrow.", "r²SCAN+U can choose the wrong magnetic order, or give one to a crystal that really has none.", "With a U, an order of the d orbitals can distort a crystal far more than it really does."], "caution": "Some of these results are doubtful; see the notes after them.", "values": {"formation_energy_eV_per_atom": -1.837, "energy_above_hull_meV_per_atom": 1, "band_gap_eV": 1.44, "gap_is_direct": true, "least_direct_gap_eV": 1.44, "density_g_per_cm3": 4.86, "volume_Å3_per_atom": 11.25, "magnetic_order": "antiferromagnetic", "kind_of_order_is_decided_in_this_method": true, "net_moment_μB_per_formula_unit": 0.0, "formation_energy_with_spin_orbit_eV_per_atom": -1.835, "band_gap_with_spin_orbit_eV": 1.44, "dimensions_of_bonding": 3, "is_polar": true, "nearest_neighbours_Å": {"Fe–O": 2.05, "Sn–O": 2.08, "Na–O": 2.34}, "neighbours": {"Na1 and Na2": "6 O at 2.34 to 2.42 Å [NaO₆ octahedron, angles 79 to 102°]", "Na3": "6 O (2 at 2.36, 2 at 2.40 and 2 at 2.46 Å) [NaO₆ octahedron, angles 80 to 101°]", "Fe1": "6 O (2 at 2.11 and 4 at 2.21 Å) [FeO₆ octahedron, angles 83 to 97°]", "Fe2": "6 O (2 at 2.05, 2 at 2.06 and 2 at 2.11 Å) [FeO₆ octahedron, angles 82 to 95°]", "Sn": "6 O (4 at 2.08 and 2 at 2.09 Å) [SnO₆ octahedron, angles 83 to 95°]", "O1, O2 and O3": "1 Sn at 2.08 to 2.09 Å, 2 Fe at 2.05 to 2.21 Å and 3 Na at 2.34 to 2.46 Å"}, "shortest_distances_of_other_pairs_Å": {"Na–Na": 3.04, "Fe–Sn": 3.08, "Fe–Fe": 3.09, "Na–Fe": 3.2, "Na–Sn": 3.24}, "lowest_mixture_of_other_formulas": [{"formula": "Na2SnO3", "space_group": "C2/m", "share_of_atoms": 0.5, "formation_energy_eV_per_atom": -1.999, "structure_is_from": "the Materials Project"}, {"formula": "NaFeO2", "space_group": "R-3m", "share_of_atoms": 0.333, "formation_energy_eV_per_atom": -1.797, "structure_is_from": "the Materials Project"}, {"formula": "Fe3O4", "space_group": "Imma", "share_of_atoms": 0.146, "formation_energy_eV_per_atom": -1.65, "structure_is_from": "the Materials Project"}, {"formula": "Fe", "share_of_atoms": 0.021}], "energy_above_that_mixture_meV_per_atom": 1}, "structure": {"cell": {"a": 5.361, "b": 9.391, "c": 5.641, "beta": 108}, "sites": [["Na", "2a", 0, 0, 0], ["Na", "2a", 0, 0.3238, 0], ["Na", "2a", 0, 0.6682, 0], ["Fe", "2b", 0, 0.1633, 0.5], ["Fe", "2b", 0, 0.8342, 0.5], ["Sn", "2b", 0, 0.4965, 0.5], ["O", "4c", 0.2266, 0.664, 0.7013], ["O", "4c", 0.244, 0.9876, 0.7114], ["O", "4c", 0.2456, 0.3388, 0.7071]], "relaxed_in": "r²SCAN+U (U = 2.5 eV on Fe)", "before_relaxation": {"source": "a calculated one from the Alexandria database", "space_group": "C2/m", "cell": {"a": 5.432, "b": 9.421, "c": 5.749, "beta": 108.02}, "sites": [["Na", "2a", 0, 0, 0], ["Na", "4g", 0, 0.3284, 0], ["Fe", "4h", 0, 0.1601, 0.5], ["Sn", "2d", 0, 0.5, 0.5], ["O", "4i", 0.2438, 0, 0.7141], ["O", "8j", 0.2364, 0.3365, 0.7025]]}}, "notes_on_the_results": {"notes": ["The crystal's relaxation began in space group C2/m with 12 atoms in the primitive cell, and didn't keep that symmetry.", "Through its 6 O, each Na shares edges with 6 Na, 4 Fe and 2 Sn, and corners with 4 Fe and 2 Sn. Through its 6 O, each Fe shares edges with 6 Na, 3 Fe and 3 Sn, and corners with 6 Na. Through its 6 O, Sn shares edges with 6 Na and 6 Fe, and corners with 6 Na.", "The lowest calculated mixture of competing phases rests on the fitted energy of Fe, with which that metal's compounds are usually off by 0.1 eV for each of its atoms, and seldom by over 0.3. Alloys and other metal-rich compounds of Fe are left out in r²SCAN+U, and one of them might lower the mixture.", "Occupations of the d shells' natural orbitals, out of 1 for each spin, with U = 2.5 eV on Fe: Fe1, majority 1.00 × 4, 0.99 and minority 0.96, 0.14, 0.09, 0.03 × 2; Fe2, majority 1.00 × 3, 0.99 × 2 and minority 0.28, 0.26, 0.10, 0.08, 0.07.", "The electrons with a U may settle in several states, and this is the lowest that a search found in this cell. The orbitals with a U have less symmetry than the starting structure, and the atoms were free to follow."]}, "run_times": {"relaxation_and_ground_state": ["The learned potential PET-OMat, first guess at the structure, which DFT may not use (12 atoms): 8 s on 4 vCPUs (AMD EPYC).", "r²SCAN+U single point (12 atoms, 80 k-points, spin-polarised): 37 s on 4 vCPUs (Intel Xeon).", "r²SCAN+U search for the lowest filling of the orbitals, 3 runs (spin-polarised, light settings): from 73 s to 6.6 min (both of those: 12 atoms, 3×3×3 k-mesh) on 4 vCPUs (Intel Xeon), summing to 9.2 min.", "r²SCAN+U single point, 15 runs: from 10 s (12 atoms, 80 k-points, light settings) to 56 s (24 atoms, 40 k-points, spin-polarised, light settings) on 4 vCPUs (Intel Xeon), summing to 9.0 min.", "r²SCAN+U single point, 6 runs (24 atoms, spin-polarised, light settings): from 12 s to 50 s (both of those: 24 k-points) on 16 vCPUs (Intel Xeon), summing to 2.5 min.", "r²SCAN+U relaxation, 5 runs (spin-polarised): from 9 s (12 atoms, 80 k-points, 2 steps) to 4.5 min (24 atoms, 144 k-points, 6 steps) on 16 vCPUs (Intel Xeon), summing to 6.8 min.", "r²SCAN+U single point with band energies, 3 runs (24 atoms, spin-polarised): from 26 s (24 k-points, bands at 12 k-points) to 3.0 min (144 k-points, bands at 158 k-points) on 16 vCPUs (Intel Xeon), summing to 5.0 min.", "r²SCAN+U+SOC single point with band energies (24 atoms, 24 k-points, bands at 12 k-points): 2.2 min on 16 vCPUs (Intel Xeon).", "Together these used 5.7 vCPU-hours."]}}